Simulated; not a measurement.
{"formula": "Tl2CeCu2S4", "space_group": "C2/m", "property": "effective masses", "method": {"name": "r²SCAN without spin–orbit coupling or phonons, as the bare bands' conductivity masses, averaged over each edge's carriers at 300 K", "program": "The DFT code and BoltzTraP2 26.3.1"}, "notes": ["A carrier's mass is the harmonic mean over directions.", "The distance to the next band is the least at one k-point, among the states within 0.1 eV of the edge.", "Spin–orbit coupling on its heavy atoms can change the masses markedly.", "Values are capped at 50 mₑ. A heavier mass is only rough, and the interpolation's noise can make it far too light.", "Coordinates of k are in the reciprocal axes of the conventional cell.", "The remaining notes are on the crystal's structure and ground state.", "r²SCAN leaves the 4f electron of trivalent Ce at the Fermi level, which can make an insulator a metal. A partly filled 4f shell has several states in r²SCAN, and a calculation can end in one that is up to 0.1 eV per atom above the lowest.", "r²SCAN puts Cu's and Ag's filled d levels too high, so such a compound's gap is typically 0.6 to 1.1 eV too narrow, and can close.", "With spin–orbit coupling a gap in r²SCAN is usually too narrow, so it needn't be nearer the real one than the gap without."], "caution": "Some of these results are doubtful; see the notes after them.", "structure": {"cell": {"a": 14.388, "b": 3.964, "c": 7.675, "beta": 109.4}, "sites": [["Tl", "4i", 0.1403, 0, 0.5734], ["Ce", "2a", 0, 0, 0], ["Cu", "4i", 0.3186, 0, 0.0128], ["S", "4i", 0.2003, 0, 0.1669], ["S", "4i", 0.4746, 0, 0.2288]], "relaxed_in": "r²SCAN", "starting_structure": "a calculated one from the Alexandria database"}, "values": {"electron_mass_mₑ": 23, "electron_masses_by_direction_mₑ": {"along b": 8.0, "at 4° from c": "over 50", "at 4° from the normal to the bc plane": "over 50"}, "electron_density_of_states_mass_mₑ": 25, "effective_density_of_conduction_states_at_300_K_per_cm3": 3.2e+21, "conduction_bottom_at": "zone-boundary point k = (0.5, 0.5, 0)", "distance_to_the_next_conduction_band_eV": 0.0, "hole_mass_mₑ": 2.0, "hole_masses_by_direction_mₑ": {"along b": 0.7, "at 14° from a": 14, "at 14° from the normal to the ab plane": 35}, "hole_density_of_states_mass_mₑ": 4.6, "effective_density_of_valence_states_at_300_K_per_cm3": 2.5e+20, "valence_top_at": "Γ", "distance_to_the_next_valence_band_eV": 0.15}, "ground_state": {"method": "r²SCAN", "program": "dft", "energy_above_hull_meV_per_atom": 0, "magnetic_order": "none"}, "notes_on_the_results": {"notes": ["Electrons, whose edge lies at the zone-boundary point k = (0.5, 0.5, 0): 8.04 mₑ along b, 190 at 4° from c and over 380 at 4° from the normal to the bc plane, with a harmonic mean of 22.7. Their density-of-states mass, with all bands and valleys, is 25.1 mₑ. At the edge's own wavevector, the next band lies 0.05 eV higher. Among the states within 0.1 eV of the edge, that vertical distance falls to zero.", "HSE06 puts the conduction bottom at zone-boundary point k = (0.5, 0.5, −0.5), so the electrons' masses may differ from these.", "The gap of these bands, 0.43 eV, is well under HSE06's with spin–orbit coupling, 1.22, so their edges may be other states than the real ones, or have other shapes.", "The conduction band may be cerium's 4f, which r²SCAN misplaces.", "The remaining notes are on the crystal's structure and ground state.", "Its Ce comes out tetravalent, with no moment, which is doubtful in a compound without N, O, F or Cl: in our tests Ce was trivalent in all 30 such compounds that had a gap and a measured structure, though most of their formulas ask for that. So the real crystal, if it exists, may have moments on Ce, and then a narrower gap or none, whatever the method's usual error."], "on_the_method": {"known_error": "We have no test on bands as narrow as its electrons', whose masses depend strongly on the functional, and whose real carriers often hop as small polarons."}}, "run_times": {"this_property": ["r²SCAN single point with band energies, 2 runs (9 atoms, 108 k-points): 12 s (bands at 1 k-point) and 37 s (bands at 86 k-points) on 4 vCPUs (Intel Xeon).", "r²SCAN single point with band energies, 4 runs (9 atoms, 108 k-points): from 7 s (bands at 320 k-points) to 14 s (bands at 297 k-points) on 16 vCPUs, summing to 39 s.", "BoltzTraP2, band interpolation and Boltzmann transport (9 atoms, 11 bands, 600 irreducible k-points): 16 s on 4 vCPUs (AMD EPYC).", "Together these used 15 vCPU-minutes."]}}